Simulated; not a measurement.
{"material": "amorphous Si₅₁H₄₉ at 1.983 g/cm³", "nominal_atomic_percent": {"H": 49.0, "Si": 51.0}, "how_its_cells_were_made": "Learned potentials (NEPs) cooled 6 melts of about 151 atoms (starting temperature 1900 to 2100 K) at 4.2 to 4.6 K/ps, at the stated density. Of several coolings of each, the amorphous one of lowest energy was annealed by the learned potential PET-MAD. The amorphous ones were 6 from NEP89. VASP, in r²SCAN+rVV10 without spin, then relaxed each glass's atoms at 0 K. Springs hindered gas molecules from forming while it was hot. The density is an input. So fast a quench leaves far more dangling bonds than a real film has, and the composition may really crystallise or unmix.", "cell": "Number 1 of 6. One cell's values scatter about the glass's.", "atoms_in_the_cell": {"H": 74, "Si": 77}, "structure": {"method": "A learned potential's quench, last relaxed in r²SCAN+rVV10 by our DFT code.", "cubic_cell_side_angstrom": 12.327, "positions_angstrom": {"H": [[2.49, 2.51, 1.3], [6.08, 1.88, 11.62], [5.62, 1.04, 9.1], [0.87, 5.65, 6.16], [1.13, 10.36, 5.89], [3.16, 11.5, 6.0], [5.97, 8.62, 9.27], [10.05, 7.1, 1.9], [7.2, 8.39, 6.63], [5.24, 10.03, 7.59], [2.22, 4.21, 5.33], [9.8, 5.08, 2.78], [0.69, 5.9, 8.49], [10.96, 5.67, 7.41], [7.99, 4.15, 6.13], [5.16, 7.76, 7.64], [4.55, 9.51, 2.77], [2.54, 7.65, 2.24], [3.94, 2.6, 2.49], [2.16, 1.48, 5.98], [7.18, 6.59, 7.42], [12.16, 6.27, 2.51], [11.25, 6.66, 4.01], [6.04, 1.83, 5.89], [8.67, 10.24, 6.91], [2.52, 4.65, 7.7], [2.4, 7.5, 0.04], [2.83, 2.3, 8.22], [6.44, 2.78, 7.66], [7.6, 12.01, 10.09], [5.66, 4.49, 10.73], [5.66, 7.0, 1.46], [2.53, 11.61, 4.03], [7.4, 0.56, 7.61], [4.87, 4.62, 2.29], [10.93, 10.52, 6.48], [3.78, 2.56, 4.99], [1.5, 6.08, 3.76], [3.67, 0.78, 4.05], [4.13, 6.05, 9.67], [11.99, 10.39, 4.19], [2.79, 11.98, 10.39], [8.49, 11.18, 8.58], [9.98, 0.34, 8.26], [0.72, 4.45, 1.28], [9.52, 7.51, 7.82], [0.08, 4.42, 4.28], [10.29, 1.54, 5.1], [11.97, 5.23, 9.95], [4.22, 1.3, 6.41], [2.69, 9.82, 7.64], [4.22, 5.84, 0.2], [4.23, 7.66, 0.47], [9.17, 2.32, 6.91], [6.1, 8.52, 3.79], [6.73, 6.96, 5.26], [0.51, 8.25, 4.19], [4.49, 3.46, 0.36], [7.59, 5.76, 11.43], [1.69, 3.1, 3.06], [10.16, 4.23, 5.83], [2.94, 7.04, 7.89], [4.73, 3.07, 9.55], [5.65, 6.82, 11.27], [6.12, 4.87, 6.38], [9.05, 6.14, 4.79], [0.1, 0.36, 5.59], [9.4, 0.01, 6.78], [2.71, 4.6, 1.56], [1.74, 5.55, 10.21], [1.72, 11.96, 7.66], [6.25, 3.03, 1.79], [4.26, 11.97, 8.08], [3.06, 7.89, 9.83]], "Si": [[7.62, 4.06, 4.69], [1.09, 4.94, 7.45], [0.93, 7.39, 12.2], [9.06, 12.19, 0.6], [1.82, 9.23, 6.58], [2.76, 6.8, 3.45], [10.23, 7.73, 10.91], [10.78, 2.84, 0.36], [10.29, 5.05, 0.22], [0.08, 8.29, 10.2], [6.84, 1.62, 8.49], [3.31, 2.71, 9.56], [5.26, 9.93, 9.07], [9.98, 8.21, 0.91], [12.31, 10.94, 12.07], [8.98, 4.54, 9.01], [9.18, 3.75, 3.08], [8.44, 2.45, 9.95], [7.41, 6.32, 8.86], [12.08, 9.06, 1.07], [12.21, 2.94, 7.54], [0.02, 1.58, 9.41], [3.36, 8.12, 5.24], [0.66, 11.78, 8.68], [10.44, 10.91, 4.0], [6.59, 6.05, 4.1], [7.64, 0.14, 4.14], [9.36, 10.17, 9.23], [6.44, 11.26, 10.6], [6.11, 11.17, 5.39], [9.63, 0.24, 5.35], [0.14, 8.26, 7.87], [3.5, 4.56, 0.31], [8.18, 8.3, 9.99], [4.65, 8.94, 12.19], [5.36, 12.26, 1.63], [0.72, 1.71, 5.74], [6.97, 9.34, 11.82], [0.44, 3.04, 3.85], [12.28, 5.71, 1.14], [1.8, 1.55, 0.42], [4.33, 12.17, 6.61], [7.46, 11.38, 2.06], [10.74, 0.07, 2.23], [0.38, 2.72, 11.39], [3.38, 9.27, 10.27], [5.35, 0.59, 11.77], [5.05, 9.42, 4.33], [10.0, 3.54, 7.13], [1.31, 10.3, 10.34], [4.63, 1.51, 3.19], [8.02, 5.5, 0.5], [4.5, 5.29, 3.56], [0.5, 9.36, 3.22], [8.66, 2.02, 12.2], [10.17, 0.95, 9.6], [9.03, 9.07, 4.03], [10.2, 11.4, 11.07], [2.08, 4.24, 10.82], [4.86, 4.66, 7.19], [6.45, 2.09, 4.49], [10.93, 2.32, 2.63], [5.52, 5.84, 10.14], [10.12, 7.18, 4.82], [10.58, 5.51, 10.34], [2.06, 10.95, 2.78], [7.99, 9.11, 1.74], [3.23, 0.91, 11.05], [7.05, 7.0, 2.0], [7.61, 3.41, 1.35], [0.64, 12.26, 1.49], [11.32, 10.29, 7.9], [10.71, 7.08, 7.04], [4.16, 6.84, 7.03], [3.7, 4.0, 5.31], [3.99, 10.42, 1.58], [7.75, 9.58, 5.95]]}}, "density": {"method": "It's an input.", "g_per_cm3": 1.98}, "pressure": {"method": "The static pressure at that density, in r²SCAN+rVV10 by our DFT code.", "known_error": "It was within 1.5 GPa of VASP's in 19 films. It depends on the quench, and isn't a prediction of a deposited film's stress.", "gpa": 5.6}, "thermal_conductivity": {"method": "Calculated by the harmonic theory of Allen and Feldman, in r²SCAN+rVV10 without spin, by our plane-wave PAW DFT code. That relaxed the cell's atoms again at its volume, to 0.003 eV/Å, and found its force constants by perturbation theory, at 500 eV and the k-point (¼, ¼, ¼). They were interpolated to 4×4×4 wavevectors, with the long-ranged forces of the Born charges. A mode's diffusivity sums its couplings to the others by the heat flux, and we gave that sum's delta function a Gaussian's standard deviation of 1.1 meV, which is four spacings of the lower half of the modes. The modes have Bose–Einstein statistics, and the structure is frozen at every temperature. Anharmonicity, the long free paths of sound waves, any electrons' heat and a film's interfaces are left out.", "known_error": "It failed its check, and can read far too low. For 17 films of silicon nitride, silicon and carbon at room temperature, it gave a median 0.7 of the measured value, and 0.4 to 1.0 for eight in ten. It told them apart no better than one constant does. Hydrogenated silicon came out at a third of the measured value, and a bulk diamond-like carbon at under a tenth. Three carbon films read 0.8 to 1.5 at room temperature, and 0.4 to 0.9 at 100 K.", "at_300_k_w_per_m_k": 0.515, "along_x_y_and_z_at_300_k_w_per_m_k": [0.53, 0.521, 0.494], "by_temperature_w_per_m_k": {"100 K": 0.307, "150 K": 0.389, "200 K": 0.446, "250 K": 0.486, "300 K": 0.515, "400 K": 0.551, "500 K": 0.571, "600 K": 0.583}}, "dielectric_response": {"method": "Perturbation theory in r²SCAN+rVV10 by our DFT code, on a shifted 2×2×2 mesh, with the ions' part from the harmonic modes at Γ. One soft mode can dominate that part in a cell.", "known_error": "These weren't checked against measurements, and defect levels in a quenched cell's gap can inflate them. In 16 cells the electronic constant was a median 7% above that of a method in VASP, and the static one 11%.", "electronic_dielectric_constant": 9.14, "static_dielectric_constant": 11.5, "mean_born_charges_e": {"H": -0.58, "Si": 0.56}}, "run_times": ["r²SCAN+rVV10 relaxation, perturbation theory with a field and Allen–Feldman sums in our DFT code (151 atoms): 2,037 s on 16 vCPUs (AMD EPYC)."]}